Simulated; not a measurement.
{"formula": "Cu2MgInS4", "space_group": "I-42m", "property": "magnetic moments under pressure", "method": {"name": "r²SCAN, from cells of slightly less and more volume with the shape and atoms relaxed, at 0 K", "program": "dft", "known_error": "In our tests of r²SCAN on three strongly magnetic metals, the net moment's fall with pressure was within 12% of the measured one in two of them, but three times too small in YFe₂, and in 29 crystals whose d ln m/d ln V was 1 or more, another meta-GGA found no magnetic order in half, and typically differed by a factor of two in the rest."}, "caution": "Some of these results are doubtful; see the notes after them.", "values": {"log_moment_slope_with_log_volume": null, "hydrostatic_bulk_modulus_GPa": 70.1}, "structure": {"cell": {"a": 5.48, "c": 10.99}, "sites": [["Cu", "4d", 0, 0.5, 0.25], ["Mg", "2a", 0, 0, 0], ["In", "2b", 0, 0, 0.5], ["S", "8i", 0.2472, 0.2472, 0.1371]], "relaxed_in": "r²SCAN", "starting_structure": "a calculated one from the Alexandria database"}, "ground_state": {"method": "r²SCAN", "program": "dft", "energy_above_hull_meV_per_atom": 49, "magnetic_order": "ferromagnetic", "kind_of_order_is_decided_in_this_method": false}, "notes_on_the_results": {"notes": ["With 2% less and more volume (steps of 0.02 in ln V), and the shape and atoms relaxed, in the same magnetic order, the pressure changes by +1.45 and −1.35 GPa, which is a bulk modulus of 70.1 GPa. Each 1% of volume changes a by 0.29% and c by 0.42%.", "The integral of the spin density's size, which is 0.07 μB per atom, changes by −43.63% when squeezed and by +20.33% when stretched. Those make no single slope, as where the spin state changes. The squeezed side alone gives a d ln m/d ln V of 21.81 and the stretched side 10.16, and neither counts as a result.", "The remaining notes are on the crystal's structure and ground state.", "The magnetic order is undecided, since the lowest states are too close to rank with confidence. DFT often gives a metal weak moments that the real one lacks, so this one's may not be real."]}, "run_times": {"this_property": ["r²SCAN relaxation in a fixed cell, 7 runs (8 atoms, 600 k-points, spin-polarised): from 12 s (2 steps) to 40 s (3 steps) on 16 vCPUs, summing to 2.4 min."]}}